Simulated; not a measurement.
{"material": "Ni(111) on NaCl(110) (rock salt structure)", "family": "metal films on oxides and halides", "design": {"metal": "Ni(111)", "substrate": "NaCl(110)"}, "interface": "Ni(111) on NaCl(110) (rock salt structure)", "metal_structure": "fcc", "model": "A clean film on a clean face, at 0 K. It is strained to a common cell with at least six of its atoms to a layer, and never to a smaller one or a multiple of that, even where the two lattices match, so it usually meets the face at many different sites. The work of adhesion is the work to part them, or twice the metal's surface energy if that is less. The contact angle follows from it by the Young–Dupré equation.", "method": "r²SCAN+rVV10 with PAW at 450 eV, in the DFT code. The learned potential PET-MAD searched for the face's reconstruction and the film's placing, and DFT relaxed the lowest that it found, with the ceramic's lower half held and the film's outer layers rigid. There is no dipole correction. Each material's crystal and surface energy, and an insulator's band edges, were calculated once beforehand, and aren't among this design's timed runs.", "check_against_measurements": {"summary": "The work of adhesion was compared with published wetting, mostly read at second hand (Harding 1970, Ogino 1973, Li 1992, Gladkikh 2015, and others). Nearly all is of liquid drops, whose works were divided by 0.78, the median ratio of the liquids' measured tensions to the calculated surface energies. On 46 pairs, changes were 0.73 J/m² off, against 0.84 for predicting none, but changes of substrate alone were no better than predicting none, and Fe, Co and Ni on silica came out about 1 J/m² too low. So the least change is supported only for a change of metal. A single contact angle, fitted to all pairs, does better, at 0.60. Pairs that reacted in the laboratory were left out, though some are allowed here, such as Ti on MgO. The angle was not scored, and the height and the barrier are unchecked. Three pairs that were found later, on Y₂O₃ and BaTiO₃, were missed by 0.4 to 0.6 J/m², and leave those figures nearly as they are. Only 16 of the listed crystals were compared, so the rest are unchecked, as are films of Sb, Bi and compounds.", "properties": {"work of adhesion": {"bar": "missed, with an error in a change of 0.73 J/m² where at most 0.45 was allowed, and 73% of signs right where 80% were needed", "least_change_taken_as_resolved": "0.8 J/m²"}}, "failed": {"a work of adhesion's change between two substrates": "an error in a change of 0.68 J/m², against a bar of 0.45 and 0.60 for predicting no change"}}, "known_limit": "The work to part is the strained film's, while the metal's surface energy is the unstrained one. The contact angle, the cap on the work of adhesion and any interface energy therefore mix the two, and may be biased where the strain changes the film's area by over 5%, as it does in this cell. The size of that bias wasn't calculated.", "warnings": ["The pair was screened for reactions by a potential with no spin, which can miss this metal's."], "work_of_adhesion_J_per_m2": 0.65, "work_to_part_J_per_m2": 0.65, "work_to_part_before_sides_relax_J_per_m2": 0.71, "work_to_part_by_PET_MAD_J_per_m2": 0.48, "given_back_as_sides_relax_J_per_m2": {"film": 0.05, "ceramic": 0.01}, "contact_angle_degrees": 138, "metal_surface_energy_J_per_m2": 2.47, "ceramic_surface_energy_mean_of_both_faces_J_per_m2": 0.47, "first_layer_above_highest_ceramic_atom_angstrom": 2.46, "first_layer_to_nearest_ceramic_atom": {"Ni–Na": {"least_angstrom": 2.71, "mean_angstrom": 3.24, "film_atoms": 16, "film_atoms_near_the_least": 6, "near_means_within_angstrom": 0.35}, "Ni–Cl": {"least_angstrom": 2.45, "mean_angstrom": 3.15, "film_atoms": 16, "film_atoms_near_the_least": 4, "near_means_within_angstrom": 0.35}}, "in_the_top_angstrom_of_a_cell_of_the_bare_face": "1 Cl and 1 Na", "area_angstrom2": 87.7, "film_principal_strains": [0.0545, -0.0014], "angle_as_laid_between_film_shortest_in_plane_bond_and_face_shortest_repeat_degrees": 15.8, "k_mesh": [4, 2, 1], "electron_barrier_with_HSE06_edges_eV": 2.53, "ceramic_HSE06_gap_on_its_mesh_eV": 6.65, "barrier_range_over_the_middle_atoms_eV": 0.2, "barrier_definition": "The bulk's HSE06 conduction edge, lined up on the electrostatic potential at the slab's middle atoms, less the slab's r²SCAN+rVV10 Fermi level. The range is the span of those atoms' line-ups. That span is between single sites of a thin, relaxed slab, and isn't the mean's error. In 173 test designs the innermost atoms alone moved the mean by at most about 0.25 eV.", "bulk_HSE06_and_r2SCAN_edges_seconds_on_16_CPUs": 3, "structure_relaxed_by_PET_MAD": {"cell_angstrom": [[3.937, 5.567, 0.0], [-11.81, 5.567, 0.0], [0.0, 0.0, 27.255]], "elements": ["Na", "Na", "Na", "Na", "Cl", "Cl", "Cl", "Cl", "Na", "Na", "Na", "Na", "Cl", "Cl", "Cl", "Cl", "Na", "Na", "Na", "Na", "Cl", "Cl", "Cl", "Cl", "Na", "Na", "Na", "Na", "Cl", "Cl", "Cl", "Cl", "Na", "Na", "Na", "Na", "Cl", "Cl", "Cl", "Cl", "Ni", "Ni", "Ni", "Ni", "Ni", "Ni", "Ni", "Ni", "Ni", "Ni", "Ni", "Ni", "Ni", "Ni", "Ni", "Ni", "Ni", "Ni", "Ni", "Ni", "Ni", "Ni", "Ni", "Ni", "Ni", "Ni", "Ni", "Ni", "Ni", "Ni", "Ni", "Ni", "Ni", "Ni", "Ni", "Ni", "Ni", "Ni", "Ni", "Ni", "Ni", "Ni", "Ni", "Ni", "Ni", "Ni", "Ni", "Ni", "Ni", "Ni", "Ni", "Ni", "Ni", "Ni", "Ni", "Ni", "Ni", "Ni", "Ni", "Ni", "Ni", "Ni", "Ni", "Ni"], "positions_angstrom": [[-5.91, 8.356, 5.679], [-5.91, 2.788, 5.679], [1.963, 2.788, 5.679], [-1.974, 2.788, 5.679], [-5.898, 5.567, 5.5], [-1.961, 5.567, 5.5], [-9.835, 5.567, 5.5], [1.975, 5.567, 5.5], [-7.864, 5.57, 7.423], [-3.927, 5.57, 7.423], [-11.8, 5.57, 7.423], [0.01, 5.57, 7.423], [-7.873, 8.351, 7.505], [-3.937, 8.351, 7.505], [-0.0, 2.784, 7.505], [-3.937, 2.784, 7.505], [-5.905, 8.351, 9.481], [-5.905, 2.784, 9.481], [1.968, 2.784, 9.481], [-1.968, 2.784, 9.481], [-5.905, 5.567, 9.481], [-1.968, 5.567, 9.481], [-9.842, 5.567, 9.481], [1.968, 5.567, 9.481], [-7.869, 5.576, 11.424], [-3.962, 5.565, 11.45], [3.966, 5.586, 11.449], [0.002, 5.574, 11.474], [-7.88, 8.378, 11.438], [-3.931, 8.343, 11.44], [0.021, 2.806, 11.458], [-3.956, 2.772, 11.454], [-5.911, 8.362, 13.289], [-5.918, 2.799, 13.331], [1.981, 2.802, 13.334], [-1.975, 2.797, 13.312], [-5.997, 5.615, 13.501], [-2.073, 5.503, 13.51], [-9.712, 5.56, 13.525], [2.091, 5.66, 13.525], [-0.63, 3.138, 15.91], [2.52, 6.257, 15.752], [1.794, 3.804, 15.953], [-2.356, 4.901, 15.75], [-3.129, 2.45, 15.932], [0.08, 5.572, 15.91], [-4.822, 4.148, 15.905], [-1.623, 7.347, 15.954], [-6.531, 5.908, 15.742], [-3.382, 9.045, 15.912], [-4.087, 6.669, 15.906], [-8.26, 7.686, 15.903], [-9.064, 5.224, 15.746], [-5.829, 8.357, 15.988], [-10.757, 6.982, 15.895], [-7.566, 10.057, 15.912], [0.364, 4.126, 17.844], [-0.405, 1.662, 17.781], [2.83, 4.839, 17.821], [-1.361, 5.857, 17.815], [-2.087, 3.464, 17.797], [1.114, 6.562, 17.813], [-3.79, 5.179, 17.796], [-4.548, 2.746, 17.846], [-5.556, 6.877, 17.815], [-6.266, 4.485, 17.807], [-3.092, 7.618, 17.839], [-7.276, 8.65, 17.849], [-7.986, 6.186, 17.746], [-4.796, 9.384, 17.819], [-9.723, 7.937, 17.832], [-10.449, 5.519, 17.809], [1.397, 5.128, 19.753], [0.659, 2.692, 19.753], [-0.079, 0.256, 19.753], [-0.325, 6.868, 19.753], [-1.063, 4.432, 19.753], [-1.801, 1.996, 19.753], [-2.785, 6.172, 19.753], [-3.523, 3.736, 19.753], [-4.508, 7.911, 19.753], [-5.246, 5.476, 19.753], [-5.984, 3.04, 19.753], [-6.23, 9.651, 19.753], [-6.968, 7.216, 19.753], [-7.706, 4.78, 19.753], [-8.69, 8.955, 19.753], [-9.428, 6.52, 19.753], [-0.735, 3.04, 21.755], [2.464, 6.172, 21.755], [1.725, 3.736, 21.755], [-2.457, 4.78, 21.755], [-3.195, 2.344, 21.755], [0.003, 5.476, 21.755], [-4.918, 4.084, 21.755], [-1.719, 7.216, 21.755], [-6.64, 5.824, 21.755], [-3.441, 8.955, 21.755], [-4.18, 6.52, 21.755], [-8.362, 7.563, 21.755], [-9.1, 5.128, 21.755], [-5.902, 8.259, 21.755], [-10.822, 6.868, 21.755], [-7.624, 9.999, 21.755]]}, "structure_relaxed_by_DFT": {"cell_angstrom": [[3.937, 5.567, 0.0], [-11.81, 5.567, 0.0], [0.0, 0.0, 27.255]], "elements": ["Na", "Na", "Na", "Na", "Cl", "Cl", "Cl", "Cl", "Na", "Na", "Na", "Na", "Cl", "Cl", "Cl", "Cl", "Na", "Na", "Na", "Na", "Cl", "Cl", "Cl", "Cl", "Na", "Na", "Na", "Na", "Cl", "Cl", "Cl", "Cl", "Na", "Na", "Na", "Na", "Cl", "Cl", "Cl", "Cl", "Ni", "Ni", "Ni", "Ni", "Ni", "Ni", "Ni", "Ni", "Ni", "Ni", "Ni", "Ni", "Ni", "Ni", "Ni", "Ni", "Ni", "Ni", "Ni", "Ni", "Ni", "Ni", "Ni", "Ni", "Ni", "Ni", "Ni", "Ni", "Ni", "Ni", "Ni", "Ni", "Ni", "Ni", "Ni", "Ni", "Ni", "Ni", "Ni", "Ni", "Ni", "Ni", "Ni", "Ni", "Ni", "Ni", "Ni", "Ni", "Ni", "Ni", "Ni", "Ni", "Ni", "Ni", "Ni", "Ni", "Ni", "Ni", "Ni", "Ni", "Ni", "Ni", "Ni", "Ni"], "positions_angstrom": [[-5.91, 8.356, 5.679], [-5.91, 2.788, 5.679], [1.963, 2.788, 5.679], [-1.974, 2.788, 5.679], [-5.898, 5.567, 5.5], [-1.961, 5.567, 5.5], [-9.835, 5.567, 5.5], [1.975, 5.567, 5.5], [-7.864, 5.57, 7.423], [-3.927, 5.57, 7.423], [-11.8, 5.57, 7.423], [0.01, 5.57, 7.423], [-7.873, 8.351, 7.505], [-3.937, 8.351, 7.505], [-0.0, 2.784, 7.505], [-3.937, 2.784, 7.505], [-5.905, 8.351, 9.481], [-5.905, 2.784, 9.481], [1.968, 2.784, 9.481], [-1.968, 2.784, 9.481], [-5.905, 5.567, 9.481], [-1.968, 5.567, 9.481], [-9.842, 5.567, 9.481], [1.968, 5.567, 9.481], [-7.871, 5.574, 11.428], [-3.966, 5.561, 11.464], [3.977, 5.583, 11.466], [0.006, 5.572, 11.505], [-7.868, 8.368, 11.401], [-3.939, 8.346, 11.403], [0.017, 2.798, 11.42], [-3.95, 2.776, 11.421], [-5.903, 8.362, 13.267], [-5.927, 2.793, 13.283], [1.995, 2.805, 13.278], [-1.966, 2.788, 13.286], [-5.985, 5.596, 13.403], [-2.045, 5.514, 13.409], [-9.745, 5.574, 13.427], [2.063, 5.63, 13.4], [-0.659, 3.111, 15.922], [2.496, 6.226, 15.774], [1.768, 3.782, 15.936], [-2.378, 4.868, 15.771], [-3.152, 2.432, 15.929], [0.066, 5.545, 15.91], [-4.849, 4.134, 15.9], [-1.639, 7.32, 15.939], [-6.554, 5.894, 15.763], [-3.399, 9.007, 15.919], [-4.103, 6.634, 15.913], [-8.281, 7.668, 15.916], [-9.072, 5.183, 15.771], [-5.844, 8.338, 15.974], [-10.772, 6.954, 15.894], [-7.579, 10.033, 15.908], [0.36, 4.133, 17.86], [-0.39, 1.668, 17.808], [2.823, 4.836, 17.835], [-1.366, 5.857, 17.837], [-2.091, 3.454, 17.818], [1.111, 6.568, 17.832], [-3.812, 5.175, 17.82], [-4.554, 2.75, 17.853], [-5.554, 6.888, 17.838], [-6.284, 4.488, 17.827], [-3.084, 7.61, 17.856], [-7.267, 8.654, 17.864], [-7.998, 6.198, 17.784], [-4.795, 9.379, 17.835], [-9.724, 7.946, 17.844], [-10.461, 5.517, 17.83], [1.409, 5.141, 19.796], [0.67, 2.705, 19.796], [-0.068, 0.27, 19.796], [-0.314, 6.881, 19.796], [-1.052, 4.445, 19.796], [-1.79, 2.009, 19.796], [-2.774, 6.185, 19.796], [-3.512, 3.749, 19.796], [-4.496, 7.924, 19.796], [-5.234, 5.489, 19.796], [-5.973, 3.053, 19.796], [-6.219, 9.664, 19.796], [-6.957, 7.229, 19.796], [-7.695, 4.793, 19.796], [-8.679, 8.968, 19.796], [-9.417, 6.533, 19.796], [-0.724, 3.053, 21.798], [2.475, 6.185, 21.798], [1.737, 3.749, 21.798], [-2.446, 4.793, 21.798], [-3.184, 2.357, 21.798], [0.014, 5.489, 21.798], [-4.906, 4.097, 21.798], [-1.708, 7.229, 21.798], [-6.629, 5.837, 21.798], [-3.43, 8.968, 21.798], [-4.168, 6.533, 21.798], [-8.351, 7.577, 21.798], [-9.089, 5.141, 21.798], [-5.891, 8.272, 21.798], [-10.811, 6.881, 21.798], [-7.613, 10.012, 21.798]]}, "run_times": ["search of a film's placings with PET-MAD (104 atoms): 66 s on 16 vCPUs (AMD EPYC).", "r²SCAN+rVV10 relaxation of a slab (104 atoms): 363 s on 60 vCPUs (Intel Xeon).", "r²SCAN+rVV10 relaxation of a slab, 4 runs (40 to 64 atoms): 30 to 305 s each on 16 vCPUs (AMD EPYC, Intel Xeon).", "r²SCAN+rVV10 levels of a slab (104 atoms): 151 s on 60 vCPUs (Intel Xeon)."]}